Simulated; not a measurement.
{"material": "amorphous Ti₂₈W₂₈Co₂₇N₁₇", "nominal_atomic_percent": {"Co": 27.0, "N": 17.0, "Ti": 28.0, "W": 28.0}, "how_its_cells_were_made": "The learned potential PET-OMat-S 1.0 cooled 6 melts of about 100 atoms (starting temperature 3600 to 3900 K) at 78 to 85 K/ps, with its pressure corrected to DFT's, to 45% of their starting temperature, and then to 300 K in a few ps. VASP, in r²SCAN at one k-point, with collinear spin from a ferromagnetic start, then relaxed each glass's atoms and volume at 0 K. Springs keep nitrogen atoms from pairing while a cell is hot, so a real melt might lose that nitrogen as gas. So fast a quench leaves more disorder than a real glass has, and the composition may really crystallise or unmix.", "cell": "Number 2 of 6. One cell's values scatter about the glass's.", "atoms_in_the_cell": {"Co": 27, "N": 17, "Ti": 28, "W": 28}, "structure": {"method": "A learned potential's quench, relaxed in r²SCAN by VASP.", "cubic_cell_side_angstrom": 10.878, "positions_angstrom": {"Co": [[2.0, 1.63, 0.05], [10.43, 5.13, 2.39], [6.83, 3.26, 4.26], [7.29, 9.99, 9.43], [10.6, 1.85, 5.37], [6.3, 6.4, 1.29], [6.03, 8.65, 8.08], [3.4, 2.12, 2.36], [1.31, 8.79, 1.77], [0.37, 10.49, 0.13], [0.9, 3.1, 9.01], [9.25, 3.21, 1.03], [8.5, 1.03, 4.85], [10.33, 8.25, 0.15], [1.15, 0.17, 6.33], [7.42, 10.75, 2.71], [3.79, 4.29, 7.24], [0.13, 4.48, 10.78], [8.24, 5.74, 7.29], [3.18, 7.31, 9.75], [9.75, 10.21, 6.53], [1.34, 8.69, 9.73], [1.85, 1.55, 4.31], [7.16, 7.12, 5.47], [2.42, 3.87, 10.81], [5.58, 2.32, 6.87], [7.88, 4.75, 2.41]], "N": [[5.55, 0.36, 6.52], [4.55, 9.49, 1.22], [1.05, 7.93, 5.32], [3.91, 1.35, 4.19], [7.86, 8.87, 2.41], [4.22, 8.34, 3.71], [5.31, 4.5, 4.29], [2.04, 9.85, 3.39], [4.47, 6.09, 2.08], [3.76, 3.66, 1.24], [6.07, 10.1, 3.92], [3.7, 7.65, 6.33], [0.57, 6.35, 7.47], [6.43, 5.65, 7.86], [9.84, 8.21, 3.89], [2.49, 5.55, 4.24], [3.34, 0.24, 8.51]], "Ti": [[0.66, 7.03, 3.41], [3.26, 9.1, 7.91], [10.02, 1.58, 7.66], [9.79, 9.31, 2.15], [3.76, 3.31, 4.82], [5.41, 9.11, 5.67], [2.11, 6.27, 6.11], [4.31, 5.48, 10.79], [5.97, 1.05, 4.63], [2.74, 8.87, 5.03], [10.01, 7.21, 5.73], [5.93, 8.61, 2.54], [4.02, 10.43, 3.14], [4.4, 6.41, 4.18], [1.93, 5.39, 8.83], [3.55, 0.64, 6.23], [3.44, 7.8, 1.68], [8.12, 9.4, 4.59], [0.27, 9.83, 4.41], [10.53, 1.86, 10.48], [9.74, 9.72, 9.13], [5.16, 8.37, 10.34], [2.63, 5.03, 2.3], [5.34, 4.24, 2.35], [5.27, 0.25, 8.63], [8.67, 5.13, 4.95], [8.35, 7.03, 3.11], [3.26, 10.5, 10.75]], "W": [[8.63, 0.27, 0.35], [9.29, 3.16, 3.7], [7.55, 1.83, 9.45], [1.36, 0.33, 8.71], [1.73, 2.79, 6.7], [6.09, 4.8, 6.07], [9.11, 4.11, 9.17], [8.21, 8.34, 7.35], [10.07, 6.77, 8.91], [10.55, 4.48, 6.91], [7.07, 6.42, 9.58], [3.37, 2.36, 8.77], [7.19, 2.1, 1.84], [5.91, 3.85, 8.72], [0.82, 3.0, 2.07], [7.85, 8.41, 0.36], [7.5, 0.23, 7.08], [4.84, 2.39, 0.06], [4.62, 6.62, 7.74], [0.61, 8.68, 7.28], [9.1, 6.01, 0.52], [7.04, 4.18, 0.14], [9.93, 1.03, 2.64], [0.88, 4.26, 4.51], [5.96, 0.03, 0.53], [1.2, 6.55, 0.52], [8.07, 2.98, 6.64], [1.46, 0.36, 2.06]]}}, "density": {"method": "The volume that VASP's r²SCAN gave after the learned potential's quench.", "known_error": "Against 31 measured amorphous metals it was 3% high on average, and its root-mean-square error in a change was 9%.", "g_per_cm3": 10.7}}